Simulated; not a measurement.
{"formula": "La3Ir0.875Ta0.125O7", "space_group": "Cmcm", "property": "random alloy", "of": {"alloy": "La3Ir1-xTaxO7", "x": 0.125}, "method": {"name": "r²SCAN on a special quasirandom cell of 88 atoms, at 0 K and without the entropy of mixing; the gap is HSE06's without spin–orbit coupling, from that cell's highest filled level to its lowest empty one", "program": "The DFT code, and icet 4.0 for the arrangement", "known_error": "In our one test on a magnet of a 4d or 5d metal HSE06's gap was about 2 eV wider than the measured one, and in 44 magnetic insulators of 3d metals it missed by 0.7 eV on average."}, "notes": ["The gap is that of one small arrangement, whose outermost levels may lie on a few atoms, so it can differ in a larger cell.", "In our tests two codes' mixing energies differed by up to 1.3 meV per atom, which here would be 0.13 eV in the interaction parameter.", "Without a U, r²SCAN's gap in a compound with moments on an open d shell can be several times too narrow, or missing.", "HSE06 can hold up the moments of an open d shell, and open a false gap in a compound that is really a metal, or make a real gap far too wide.", "r²SCAN can choose the wrong magnetic order for an end member, or give one to a crystal that really has none.", "Spin–orbit coupling is left out, though it is strong on Ir, and can change or remove the moments, and with them the order and any gap.", "The cell holds a single Ta atom, so it shows an isolated impurity and no clusters.", "The distances are means over each shared site's 6 nearest atoms.", "The formation energy is relative to double hcp La, fcc Ir, bcc Ta and O₂ molecules."], "structure": {"cell": {"a": 11.199, "b": 7.534, "c": 7.634}, "sites": [["La", "4a", 0, 0, 0], ["La", "8g", 0.2216, 0.3122, 0.25], [{"Ir": 0.875, "Ta": 0.125}, "4b", 0, 0.5, 0], ["O", "4c", 0, 0.4146, 0.25], ["O", "8g", 0.1314, 0.0305, 0.25], ["O", "16h", 0.1247, 0.3212, 0.5411]], "relaxed_in": "r²SCAN", "starting_structure": "one between the relaxed La3IrO7 and La3TaO7, both begun in the structure of La3IrO7, which is a calculated one from the Materials Project"}, "values": {"band_gap_eV": 1.69, "mixing_energy_meV_per_atom": -2.5, "interaction_parameter_eV_per_shared_site": -0.256, "formation_energy_eV_per_atom": -2.961, "net_spin_moment_μB_per_atom": null, "mean_sizes_of_spin_moments_in_atomic_spheres_μB": {"Ir": 0.79, "O": 0.07}, "density_g_per_cm3": 7.42, "volume_Å3_per_atom": 14.64, "volume_above_vegards_law_percent": 0.5, "mean_nearest_neighbour_distances_Å": {"Ir–O": 1.99, "Ta–O": 2.0}}, "ground_state": {"method": "r²SCAN", "program": "dft", "energy_above_hull_meV_per_atom": 0}, "notes_on_the_results": {"notes": ["By a learned potential, La3IrO7 would distort in this structure and gain 2 meV per atom. Its energy and volume leave that out, while the alloy's cell was free to distort, so the mixing energy may be too low, and the departure from Vegard's law may be the distortion's.", "By a learned potential, La3TaO7 would distort in this structure and gain 2 meV per atom. Its energy and volume leave that out, while the alloy's cell was free to distort, so the mixing energy may be too low, and the departure from Vegard's law may be the distortion's.", "The cell's spins were started in the antiferromagnetic order that was found for La3IrO7. No other start was tried, so a lower state may exist, and a real alloy's spins may be disordered. The mixing energy is taken from each end member's own lowest state, which for La3TaO7 has no moments.", "The cell's net moment of 0.02 μB per atom doesn't count as a value, since it depends on how this one arrangement shares the atoms between the two directions of spin.", "The structure is the supercell's average, in La3IrO7's symmetry, and the atoms lie up to 0.35 Å from its sites. A learned potential took the relaxation's first steps, and DFT finished it."]}, "run_times": {"this_property": ["r²SCAN single point, 2 runs (22 atoms): 17 s (96 k-points, light settings) and 27 s (36 k-points, spin-polarised) on 4 vCPUs (AMD EPYC).", "r²SCAN single point, 16 runs (spin-polarised): from 9 s (22 atoms, 96 k-points, light settings) to 61 s (44 atoms, 160 k-points) on 16 vCPUs (AMD EPYC), summing to 6.2 min.", "r²SCAN relaxation, 2 runs (spin-polarised): 24 s (44 atoms, 36 k-points, 4 steps) and 33 s (22 atoms, 128 k-points, 8 steps) on 16 vCPUs (AMD EPYC).", "r²SCAN single point with band energies, 3 runs (44 atoms, 160 k-points, spin-polarised): from 72 s (bands at 17 k-points) to 2.2 min (bands at 65 k-points) on 16 vCPUs, summing to 5.0 min.", "r²SCAN single point with band energies (44 atoms, 24 k-points, bands at 12 k-points, spin-polarised): 88 s on 4 vCPUs (Intel Xeon Platinum 8488C).", "r²SCAN+SOC single point with band energies (44 atoms, 24 k-points, bands at 12 k-points): 11 min on 16 vCPUs (AMD EPYC).", "The learned potential PET-MAD, first guess at the structure, which DFT may not use (22 atoms): 14 s on 4 vCPUs (Intel Xeon).", "r²SCAN single point, 3 runs (22 atoms): from 24 s (36 k-points, spin-polarised) to 25 s (128 k-points) on 4 vCPUs (Intel Xeon), summing to 74 s.", "r²SCAN single point (88 atoms, 45 k-points, spin-polarised): 8.7 min on 16 vCPUs (Intel Xeon).", "r²SCAN relaxation, 2 runs: 12 s (22 atoms, 36 k-points, 5 steps) and 4.5 min (88 atoms, 18 k-points, spin-polarised, 8 steps) on 16 vCPUs (Intel Xeon).", "r²SCAN relaxation (22 atoms, 16 k-points, 5 steps): 16 s on 4 vCPUs (Intel Xeon).", "r²SCAN single point with band energies, 5 runs: from 13 s (22 atoms, 36 k-points, bands at 32 k-points) to 17 min (88 atoms, 45 k-points, bands at 87 k-points, spin-polarised) on 16 vCPUs (Intel Xeon), summing to 38 min.", "The learned potential PET-OMat, relaxations of the shaken end members, with the choice of their supercell (88 atoms): 1.9 min on 4 vCPUs (AMD EPYC).", "icet and the learned potential PET-OMat, search for a special quasirandom structure, and its relaxation to start DFT from (88 atoms): 78 s on 4 vCPUs (AMD EPYC).", "r²SCAN relaxation, unconverged (88 atoms, 18 k-points, spin-polarised, 6 steps): 8.4 min on 16 vCPUs (Intel Xeon).", "HSE06 single point with band energies (88 atoms, 6 k-points, bands at 2 k-points, spin-polarised): 3.9 min on 32 vCPUs (AMD EPYC).", "Together these used 25 vCPU-hours.", "Of these, the runs added for a random alloy's supercell (methods run: r²SCAN, a learned potential, HSE06) used 22 vCPU-hours.", "A calculation may also rest on runs that weren't added for it.", "Its runs, timed or not, include those on its pure end members."]}}